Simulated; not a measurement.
{"formula": "MoS2", "space_group": "P6_3/mmc", "property": "point defect", "of": {"defect": "interstitial Cl"}, "method": {"name": "r²SCAN+rVV10 supercell at one k-point, searched from several starting structures in PBEsol, corrected for its size, and set against HSE06's band edges, with the energies of the states that are stable or nearly so from a larger supercell of 114 atoms", "program": "VASP 6.6.1, with our DFT code for the band edges and the permittivity, and pydefect 0.10.1 for the correction", "known_error": "This sort of defect wasn't checked systematically, but donors' levels deeper than 0.1 eV were 0.4 eV from measured ones on average, and anion vacancies' 0.6 eV; formation energies were 0.5 eV off for Schottky and Frenkel pairs, nearly all in halides, and a like calculation of neutral oxygen vacancies was 0.8 eV off; those tests had no larger supercell."}, "notes": ["Charges from +1 to −1 were calculated, in a supercell of 54 atoms whose images lie 9.5 Å apart. There, at one mean-value k-point, away from Γ, VASP relaxed eleven defect structures with PBEsol, and then, with r²SCAN+rVV10, the best at each charge that the defect held. A relaxation stops, often at its first step in the second functional, once it is predicted to gain under 4 meV more in the first or 8 meV in the second, and that gain is counted. One that runs out of steps may have up to 50 meV left. The size correction (after Kumagai and Oba) uses a static permittivity of 5.8 to 14.8 by axis.", "Only its likeliest places were calculated, so a lower one may have been missed. Only the nearest neighbours are listed, so longer bonds may be left out."], "caution": "Some of these results are doubtful; see the notes after them.", "structure": {"cell": {"a": 3.173, "c": 12.435}, "sites": [["Mo", "2c", "1/3", "2/3", 0.25], ["S", "4f", "1/3", "2/3", 0.6249]], "relaxed_in": "r²SCAN+rVV10", "starting_structure": "a measured one from the Crystallography Open Database"}, "values": {"host_band_gap_eV": 1.47, "stable_charges": [1, -1], "transition_levels": [{"charges": "+1/-1", "above_valence_band_eV": 0.53, "below_conduction_band_eV": 0.94}], "formation_energy_with_fermi_level_at_valence_band_top_eV": {"+1": 3.41, "-1": 4.48}, "formation_energy_with_fermi_level_in_mid_gap_eV": 3.74, "growth_for_these_energies": {"favours_the_defect": "most", "chemical_potentials_from_elements_at_0_K_eV": {"Cl": -1.2}, "in_equilibrium_with": ["Cl₂ gas at 1000 K and 1 bar"]}}, "ground_state": {"method": "r²SCAN+rVV10", "program": "our DFT code", "energy_above_hull_meV_per_atom": 0, "magnetic_order": "none"}, "notes_on_the_results": {"notes": ["Aligned by the mean electrostatic potential, HSE06's valence-band top lies 0.28 eV below r²SCAN+rVV10's, and its conduction-band bottom 0.18 eV above r²SCAN+rVV10's, whose gap is 1.02 eV with the supercell's settings. Unless it is said below, a deep level stays put while those edges move, so its depth changes by that edge's shift.", "With r²SCAN+rVV10, VASP also relaxed the states that are stable or nearly so in a larger supercell, of 114 atoms whose images lie 13.8 Å apart, and corrected them likewise. That changed their energies by +0.02 eV at +1, +0.04 eV at 0 and +0.19 eV at −1. The results include those changes, while the structures and any other state's energy are the first cell's. Counting from the valence-band top, the first cell alone gave (+1/−1) at 0.45 eV. A still larger cell might move the formation energy by up to as much again, either way.", "The level (+1/−1) takes more than one electron at once (negative U), and there the charge 0 lies 0.45 eV higher by a hydrogen-like estimate.", "At a charge of −1, it has 6 S at 2.61 Å. At a charge of +1, it has 1 S at 1.91 Å.", "From its element at 0 K, whatever else that would form, it costs 1.20 eV less.", "Cl₂ is taken as no richer than at 1000 K and 1 bar, and all else is at 0 K. The supercell's shape and volume were held, and the strain around this Cl reaches its images, so the formation energies may be too high or too low.", "The functionals r²SCAN+rVV10 and HSE06 agree that this defect can turn positive (a donor level) or negative (an acceptor level), and that it is stable at a charge of +1 and −1. A level counts here however deep it is, and needn't dope the crystal. The one level that can be compared is (+1/−1): r²SCAN+rVV10 and HSE06 put it 36% and 39% of the way up their gaps, and differ by 3% of the gap. These results aren't independent: the hybrid starts from r²SCAN+rVV10's structures and spins and tries no other charge, and r²SCAN+rVV10 takes HSE06's band edges. The defect wasn't calculated in DD-RSH-CAM.", "Across a series of dopants between the atoms in this crystal, r²SCAN+rVV10 and HSE06 mostly agree on the trend of the levels that both give as values. Among 18 dopants, 64 pairs of those levels have the same charges and lie at least 5% of the gap apart in some functional, and both put 55 of these pairs in the same order. That leaves out any level that one of them doesn't settle, on which they may agree less. On whether a dopant can turn positive, negative, both or neither anywhere in the gap, they agree for 22 of the 23 whose stable charges both give. DD-RSH-CAM has too few of those levels to be compared.", "The remaining notes are on the crystal's structure and ground state.", "At its size, the gap in r²SCAN+rVV10 is typically 20 to 40% too narrow, by our tests, and can be under half the real one."]}, "run_times": {"this_property": ["Our DFT code, r²SCAN single point, 2 runs (6 atoms): 4 s (98 k-points) and 9 s (432 k-points) on 4 vCPUs (Intel Xeon).", "Our DFT code, r²SCAN single point with band energies, 4 runs (6 atoms): from 7 s (98 k-points, bands at 8 k-points) to 11 s (98 k-points, bands at 79 k-points) on 4 vCPUs (Intel Xeon), summing to 34 s.", "Our DFT code, HSE06 single point with band energies (6 atoms, 243 k-points, bands at 4 k-points): 47 s on 16 vCPUs (Intel Xeon).", "Our DFT code, r²SCAN DFPT Γ-point phonons, permittivity and Born charges with their ground state (6 atoms, 243 k-points, further k-points of its own for the field's response): 12 s on 16 vCPUs (Intel Xeon).", "pydefect, finite-size charge corrections, 13 runs: 2 to 4 s each on 4 vCPUs, summing to 37 s.", "Its runs, timed or not, include those on the perfect crystal, and any on an element, but not those behind its hull of competing phases."]}}